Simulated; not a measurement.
{"formula": "YIrZn2", "space_group": "Pnma", "property": "relaxed structure and formation energy", "method": {"name": "r²SCAN", "program": "dft", "known_error": "On alloys and other crystals with few anions or none in our tests, it missed measured formation enthalpies by 0.05 eV per atom and volumes by 1.5% on average. Its competing phases and elements may have used any of our builds. Put on one zero, their energies agreed within 0.13 meV per atom in nine of ten, but about one magnetic run in fifty ended in another state."}, "notes": ["A learned potential took the relaxation's first steps, and DFT finished it. No distortion of lower symmetry was looked for, except any that an order of spins or orbitals brings, so the crystal may be unstable against one.", "The values with spin–orbit coupling rest on a further run, with no atom moved. All the others leave it out.", "The hull is built from a list of measured and predicted phases of these elements, in the same method. Most of those were relaxed by a learned potential and then loosely by DFT, which in a few left the potential's cell as it was.", "In our tests the cohesive energies of 22 transition metals missed by 0.4 eV per atom on average, and a compound carries its elements' errors in proportion.", "The states at the Fermi level are averaged over about 0.1 eV.", "The formation energy is relative to hcp Y (ferromagnetic in r²SCAN, unlike the real metal; the moments lower that metal by about 40 meV per Y atom), fcc Ir and hcp Zn.", "Our list of phases has no other structure of this formula, so none was compared."], "values": {"formation_energy_eV_per_atom": -0.582, "energy_above_hull_meV_per_atom": 36, "cohesive_energy_eV_per_atom": 4.13, "band_gap_eV": 0.0, "states_at_fermi_level_per_eV_per_atom": 0.48, "unenhanced_sommerfeld_coefficient_mJ_per_K2_per_mol_of_atoms": 1.13, "density_g_per_cm3": 9.33, "volume_Å3_per_atom": 18.32, "magnetic_order": "none", "formation_energy_with_spin_orbit_eV_per_atom": -0.575, "band_gap_with_spin_orbit_eV": 0.0, "states_at_fermi_level_with_spin_orbit_per_eV_per_atom": 0.44, "dimensions_of_bonding": 3, "is_polar": false, "nearest_neighbours_Å": {"Ir–Zn": 2.55, "Y–Ir": 2.78}, "neighbours": {"Y": "3 Ir (1 at 2.78, 1 at 2.80 and 1 at 3.25 Å) and 10 Zn at 3.11 to 3.39 Å", "Ir": "6 Zn (4 at 2.55 and 2 at 2.61 Å) and 3 Y (1 at 2.78, 1 at 2.80 and 1 at 3.25 Å)", "Zn": "3 Ir (2 at 2.55 and 1 at 2.61 Å), 4 Zn (1 at 2.69, 1 at 2.83 and 2 at 3.13 Å) and 5 Y at 3.11 to 3.39 Å [distorted anticuboctahedron]"}, "shortest_distances_of_other_pairs_Å": {"Y–Y": 3.84, "Ir–Ir": 3.9}, "lowest_mixture_of_other_formulas": [{"formula": "YIrZn4", "space_group": "F-43m", "share_of_atoms": 0.5, "formation_energy_eV_per_atom": -0.487, "structure_is_from": "Alexandria"}, {"formula": "YIrZn", "space_group": "Pnma", "share_of_atoms": 0.5, "formation_energy_eV_per_atom": -0.75, "structure_is_by_analogy": true}], "energy_above_that_mixture_meV_per_atom": 36}, "structure": {"cell": {"a": 7.486, "b": 7.219, "c": 5.424}, "sites": [["Y", "4c", 0.0465, 0.25, 0.1034], ["Ir", "4c", 0.3691, 0.25, 0.8507], ["Zn", "8d", 0.1591, 0.0538, 0.5892]], "relaxed_in": "r²SCAN", "before_relaxation": {"source": "a calculated one from the Alexandria database", "space_group": "Pnma", "cell": {"a": 7.554, "b": 7.382, "c": 5.395}, "sites": [["Y", "4c", 0.0442, 0.25, 0.1067], ["Ir", "4c", 0.3735, 0.25, 0.8591], ["Zn", "8d", 0.1639, 0.0531, 0.5942]]}}, "notes_on_the_results": {"notes": ["No lower state came from starting with parallel or opposed spins."]}, "run_times": {"relaxation_and_ground_state": ["The learned potential PET-MAD, first guess at the structure, which DFT may not use (16 atoms): 25 s on 4 vCPUs (AMD EPYC).", "r²SCAN single point, 3 runs (16 atoms): from 21 s (120 k-points, light settings) to 25 s (45 k-points, spin-polarised) on 4 vCPUs (Intel Xeon), summing to 70 s.", "r²SCAN single point, 9 runs: from 10 s (16 atoms, 120 k-points, spin-polarised, light settings) to 35 s (32 atoms, 64 k-points, spin-polarised, light settings) on 16 vCPUs, summing to 2.8 min.", "r²SCAN relaxation (16 atoms, 128 k-points, 7 steps): 14 s on 16 vCPUs (AMD EPYC).", "r²SCAN single point with band energies (16 atoms, 160 k-points, bands at 170 k-points): 22 s on 16 vCPUs (Intel Xeon).", "r²SCAN single point with density of states (16 atoms, 64 k-points, 512-point k-mesh for the density of states): 15 s on 16 vCPUs (Intel Xeon).", "r²SCAN+SOC single point with density of states (16 atoms, 64 k-points, 512-point k-mesh for the density of states): 35 s on 16 vCPUs (AMD EPYC).", "Together these used 74 vCPU-minutes."]}}